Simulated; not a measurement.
{"formula": "K2Se2", "space_group": "P-62m", "property": "infrared spectrum", "method": {"name": "r²SCAN+rVV10, from the harmonic vibrations at Γ and the Born charges, with the response to a field in r²SCAN", "program": "dft", "known_error": "In our tests of r²SCAN on 200 measured infrared and Raman lines of 41 crystals, half of the frequencies were within 1.6% and nine in ten within 7%, soft ones worst, but no intensity was compared with a measurement."}, "notes": ["By symmetry, the optical modes are 4A1′ + 5E″, seen in Raman spectra alone; 3A2″, seen in infrared spectra alone; 6E′, seen in both Raman and infrared spectra; and A1″ + 3A2′, seen in neither.", "Only a few kinds of bond are examined in naming a mode's motion, so it may also stretch others.", "The lines are at their harmonic, transverse frequencies. Stability away from Γ wasn't calculated. Intensities are areas, averaged over directions and for a mole of the formula as it's written. A relative one has the largest as 100, and is null where symmetry forbids the line. Brackets give the direction of the field that is absorbed. Only the main shares of the kinetic energy are given."], "caution": "Some of these results are doubtful; see the notes after them.", "values": {"infrared_active_lines": 9, "strongest_line_cm-1": 143, "its_intensity_km_per_mol": 93.0, "total_intensity_km_per_mol": 250, "highest_polar_longitudinal_frequency_cm-1": 177, "lines": [{"frequency_cm-1": 53, "symmetry": "E″", "relative_intensity": null, "raman_active": true, "kinetic_energy": "Se 77%, K 23%", "motion": "turns Se₂ groups"}, {"frequency_cm-1": 57, "symmetry": "A1″", "relative_intensity": null, "raman_active": false, "kinetic_energy": "Se 100%", "motion": "shifts Se₂ groups"}, {"frequency_cm-1": 58, "symmetry": "A2″ (∥ c)", "relative_intensity": 0, "raman_active": false, "kinetic_energy": "Se 99%", "motion": "shifts Se₂ groups"}, {"frequency_cm-1": 63, "symmetry": "E″", "relative_intensity": null, "raman_active": true, "kinetic_energy": "Se 82%, K 18%", "motion": "turns Se₂ groups"}, {"frequency_cm-1": 71, "symmetry": "E″", "relative_intensity": null, "raman_active": true, "kinetic_energy": "Se 93%", "motion": "turns Se₂ groups"}, {"frequency_cm-1": 73, "symmetry": "E′ (⊥ c)", "relative_intensity": 0, "raman_active": true, "kinetic_energy": "Se 81%, K 19%", "motion": "shifts Se₂ groups"}, {"frequency_cm-1": 80, "symmetry": "E′ (⊥ c)", "relative_intensity": 0, "raman_active": true, "kinetic_energy": "Se 80%, K 20%", "motion": "shifts Se₂ groups"}, {"frequency_cm-1": 102, "symmetry": "A2″ (∥ c)", "relative_intensity": 80, "raman_active": false, "kinetic_energy": "K 67%, Se 33%"}, {"frequency_cm-1": 107, "symmetry": "E″", "relative_intensity": null, "raman_active": true, "kinetic_energy": "K 78%, Se 22%"}, {"frequency_cm-1": 109, "symmetry": "A2′", "relative_intensity": null, "raman_active": false, "kinetic_energy": "K 99%"}, {"frequency_cm-1": 111, "symmetry": "A1′", "relative_intensity": null, "raman_active": true, "kinetic_energy": "K 99%"}, {"frequency_cm-1": 117, "symmetry": "E′ (⊥ c)", "relative_intensity": 28, "raman_active": true, "kinetic_energy": "K 91%"}, {"frequency_cm-1": 118, "symmetry": "E″", "relative_intensity": null, "raman_active": true, "kinetic_energy": "K 75%, Se 25%"}, {"frequency_cm-1": 126, "symmetry": "A2″ (∥ c)", "relative_intensity": 0, "raman_active": false, "kinetic_energy": "K 99%"}, {"frequency_cm-1": 129, "symmetry": "E′ (⊥ c)", "relative_intensity": 14, "raman_active": true, "kinetic_energy": "K 82%, Se 18%"}, {"frequency_cm-1": 143, "symmetry": "E′ (⊥ c)", "relative_intensity": 100, "raman_active": true, "kinetic_energy": "K 75%, Se 25%"}, {"frequency_cm-1": 149, "symmetry": "E′ (⊥ c)", "relative_intensity": 46, "raman_active": true, "kinetic_energy": "K 80%, Se 20%"}, {"frequency_cm-1": 150, "symmetry": "A1′", "relative_intensity": null, "raman_active": true, "kinetic_energy": "K 99%"}, {"frequency_cm-1": 150, "symmetry": "A2′", "relative_intensity": null, "raman_active": false, "kinetic_energy": "K 100%"}, {"frequency_cm-1": 256, "symmetry": "A1′", "relative_intensity": null, "raman_active": true, "kinetic_energy": "Se 100%", "motion": "stretches Se–Se"}, {"frequency_cm-1": 256, "symmetry": "A2′", "relative_intensity": null, "raman_active": false, "kinetic_energy": "Se 99%", "motion": "stretches Se–Se"}, {"frequency_cm-1": 267, "symmetry": "A1′", "relative_intensity": null, "raman_active": true, "kinetic_energy": "Se 99%", "motion": "stretches Se–Se"}]}, "structure": {"cell": {"a": 8.842, "c": 5.995}, "sites": [["K", "3f", 0.3146, 0, 0], ["K", "3g", 0.6489, 0, 0.5], ["Se", "2e", 0, 0, 0.2994], ["Se", "4h", "1/3", "2/3", 0.2019]], "relaxed_in": "r²SCAN+rVV10", "starting_structure": "a calculated one from the Materials Project"}, "ground_state": {"method": "r²SCAN+rVV10", "program": "dft", "energy_above_hull_meV_per_atom": 0, "magnetic_order": "none"}, "notes_on_the_results": {"notes": ["The second strongest line, at 102 cm⁻¹, is 80% as strong as the strongest, so a small error could make them change places.", "The Born charges, as means over directions and each element's atoms, are 1.06 for K and −1.06 for Se.", "The remaining notes are on the crystal's structure and ground state.", "At its size, the gap in r²SCAN+rVV10 is typically 20 to 40% too narrow, by our tests, and can be under half the real one."]}, "run_times": {"this_property": ["r²SCAN+rVV10 finite-difference Γ-point phonons with their ground state (12 atoms, 45 k-points): 56 s on 16 vCPUs (AMD EPYC).", "r²SCAN DFPT permittivity and Born charges with their ground state (12 atoms, 45 k-points, 96-point k-mesh for the density and further k-points of its own for the field's response): 75 s on 16 vCPUs (AMD EPYC).", "Together these used 35 vCPU-minutes."]}}